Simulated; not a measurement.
{"formula": "Zr2Fe2Rh2GaAl", "space_group": "P-4m2", "property": "magnetic ground state among collinear orders", "method": {"name": "r²SCAN", "program": "dft", "known_error": "On metals of V to Ni other than oxides and halides in our tests, it told rightly whether a magnet has a net moment or is an antiferromagnet in 82 of 96, made strong magnets' net moments 14% too large on average, and gave moments to 13 of 22 that have no magnetic order. Its competing phases and elements may have used any of our builds. Put on one zero, their energies agreed within 0.13 meV per atom in nine of ten, but about one magnetic run in fifty ended in another state."}, "notes": ["The moments are spins alone, and a site's is that within a sphere whose radius is about 0.4 of its atom's shortest bond.", "r²SCAN puts the magnetic metals Cr, Fe and Co too low in energy beside many of their compounds, so one that has been made can seem unstable, most of all where that element is among its competing phases.", "Plain r²SCAN's moments in the antiferromagnetic metals that we tested were about right where the measured ones are large, but 1 to 2 μB too high where those are about 2 μB or less. Plain r²SCAN also gives moments, small or large, to many metals that have no magnetic order."], "caution": "Some of these results are doubtful; see the notes after them.", "values": {"magnetic_order": "antiferromagnetic", "kind_of_order_is_decided_in_this_method": true, "net_moment_μB_per_formula_unit": 0.0, "site_moments_μB": {"Fe": [2.5, -2.5], "Rh": [0.14, -0.14]}, "list_of_orders": [{"order": "the ground state's order (spins opposed in all of the Fe–Fe pairs at 4.39 Å, half at 4.44 Å and none at 6.18 Å)", "energy_meV_per_magnetic_atom": -150}, {"order": "spins opposed in half of the Fe–Fe pairs at 4.39 Å, 3/4 at 4.44 Å and none at 6.18 Å", "energy_meV_per_magnetic_atom": -96}, {"order": "spins opposed in half of the Fe–Fe pairs at 4.39 Å, 3/4 at 4.44 Å and all at 6.18 Å", "energy_meV_per_magnetic_atom": -91}, {"order": "spins opposed in none of the Fe–Fe pairs at 4.39 Å, half at 4.44 Å and all at 6.18 Å", "energy_meV_per_magnetic_atom": -77}, {"order": "parallel spins", "energy_meV_per_magnetic_atom": 0}]}, "structure": {"cell": {"a": 4.443, "c": 6.184}, "sites": [["Zr", "1a", 0, 0, 0], ["Zr", "1c", 0.5, 0.5, 0.5], ["Fe", "2g", 0, 0.5, 0.2523], ["Rh", "2g", 0, 0.5, 0.742], ["Ga", "1b", 0.5, 0.5, 0], ["Al", "1d", 0, 0, 0.5]], "relaxed_in": "r²SCAN", "starting_structure": "a calculated one from the Open Quantum Materials Database"}, "ground_state": {"method": "r²SCAN", "program": "dft", "energy_above_hull_meV_per_atom": 137}, "notes_on_the_results": {"notes": ["By their coarse meshes of k-points, the list's energies can be several meV off.", "Spins are opposed in all of the Fe–Fe pairs at 4.39 Å and in half at 4.44 Å. The spins form alternating (001) layers, 3.1 Å apart.", "This is the lowest state found from 12 collinear starts. The list's distances and energies, per Fe, are from rougher runs with fewer k-points, on one structure close to the final one. With the two compared states relaxed and with the full k-points, this state lies 151 meV per Fe below parallel spins. The list leaves out further states, from −40 up."]}}